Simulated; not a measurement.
{"formula": "GdBi2O4F", "space_group": "P4/mmm", "property": "altermagnetism and spin splitting", "method": {"name": "r²SCAN", "program": "dft", "known_error": "Its classing of a given order agreed with a second analysis for all 137 antiferromagnets in our tests, so it is as sure as the calculated order and structure."}, "notes": ["In the calculated order, spins are opposed in all of the Gd–Gd pairs at 3.83 Å and in none at 5.41 Å. The real crystal's pattern can be another.", "The values leave out spin–orbit coupling.", "The remaining notes are on the crystal's structure and ground state.", "The gap in r²SCAN is typically 20 to 30% too narrow, by our tests.", "With spin–orbit coupling a gap in r²SCAN is usually too narrow, so it needn't be nearer the real one than the gap without.", "r²SCAN can choose the wrong magnetic order, or give one to a crystal that really has none."], "values": {"is_altermagnet": false, "largest_spin_moment_within_a_sphere_μB": 6.88}, "structure": {"cell": {"a": 3.827, "c": 8.59}, "sites": [["Gd", "1a", 0, 0, 0], ["Bi", "2h", 0.5, 0.5, 0.2962], ["O", "4i", 0, 0.5, 0.1662], ["F", "1b", 0, 0, 0.5]], "relaxed_in": "r²SCAN", "starting_structure": "a calculated one from the Open Quantum Materials Database"}, "ground_state": {"method": "r²SCAN", "program": "dft", "energy_above_hull_meV_per_atom": 40, "magnetic_order": "antiferromagnetic"}, "notes_on_the_results": {"notes": ["It isn't an altermagnet, since a translation takes one spin's atoms to the other's, which makes the two spins' bands the same at every k-point. None of the orders that were searched is one."]}}